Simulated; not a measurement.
{"formula": "Hf6Co16Ge7", "space_group": "Fm-3m", "property": "electric field gradients and quadrupole couplings", "method": {"name": "r²SCAN", "program": "dft", "known_error": "In our tests on 74 crystals, none a known magnet or with a U, 83 quadrupole couplings lay typically 10% from the measured ones, but small ones can be far off, and in four salts with nearly degenerate d orbitals Fe's Mössbauer splittings were mostly 1.6 to 3 times too large."}, "notes": ["The gradients are for atoms at rest. Vzz is the tensor's principal value of largest size. A coupling is the size of eQVzz/h, for the isotope's tabulated quadrupole moment Q (Stone, IAEA, INDC(NDS)-0833, 2021). A site's number counts its element's sites in the structure's order.", "Spin–orbit coupling is left out, which can move the gradients at and beside Hf. In our tests it moved some heavy elements' by next to nothing, and Bi's in Bi₂Se₃ by over half.", "The gradients are those of the magnetic state, whose order, uneven filling of the orbitals or slight distortion can give a site a gradient or an asymmetry that the structure's symmetry forbids. Where it makes a site's atoms differ, the largest is given. An NQR line leaves out the hyperfine field of that order, which would split it.", "The remaining notes are on the crystal's structure and ground state.", "r²SCAN puts the magnetic metals Cr, Fe and Co too low in energy beside many of their compounds, so one that has been made can seem unstable, most of all where that element is among its competing phases.", "r²SCAN can give a metal moments that are too large, or that the real one lacks, and can choose the wrong order."], "caution": "Some of these results are doubtful; see the notes after them.", "values": {"sites": {"Hf": {"Vzz_1e21_V_per_m2": 7.17, "asymmetry": 0.0, "isotope": "177Hf", "quadrupole_coupling_size_MHz": 584, "highest_NQR_line_MHz": 125}, "Co1": {"Vzz_1e21_V_per_m2": 0.72, "asymmetry": 0.0, "Vzz_axis": "along ⟨111⟩ (towards a neighbouring Ge)", "isotope": "59Co", "quadrupole_coupling_size_MHz": 7.28, "highest_NQR_line_MHz": 1.56}, "Co2": {"Vzz_1e21_V_per_m2": 0.51, "asymmetry": 0.0, "Vzz_axis": "along ⟨111⟩", "isotope": "59Co", "quadrupole_coupling_size_MHz": 5.14, "highest_NQR_line_MHz": 1.1}, "Ge1": {"Vzz_1e21_V_per_m2": 0.0}, "Ge2": {"Vzz_1e21_V_per_m2": -5.79, "asymmetry": 0.81, "isotope": "73Ge", "quadrupole_coupling_size_MHz": 27.4, "highest_NQR_line_MHz": 4.32}}}, "structure": {"cell": {"a": 11.497}, "sites": [["Hf", "24e", 0.2932, 0, 0], ["Co", "32f", 0.1202, 0.1202, 0.1202], ["Co", "32f", 0.3267, 0.3267, 0.3267], ["Ge", "4a", 0, 0, 0], ["Ge", "24d", 0, 0.25, 0.25]], "relaxed_in": "r²SCAN", "starting_structure": "a calculated one from the Materials Project"}, "ground_state": {"method": "r²SCAN", "program": "dft", "energy_above_hull_meV_per_atom": 23, "magnetic_order": "antiferromagnetic"}, "notes_on_the_results": {"notes": ["By Löwdin's projections, Co1's d orbitals hold 7.93 electrons, and dxy + dx²−y² − (dxz + dyz)/2 − dz² is +0.07, with z along the axis of Vzz; Co2's d orbitals hold 7.90 electrons, and dxy + dx²−y² − (dxz + dyz)/2 − dz² is −0.01, with z along the axis of Vzz. These counts move charge from anions to cations, so they compare only between sites with like neighbours, and to about 0.03 electron. A positive imbalance makes Vzz more positive, but uneven p orbitals, which aren't counted, often outweigh it.", "At Hf and Ge2, a coarser mesh of k-points may change the gradient by up to a quarter, or by 0.04 × 10²¹ V/m² where it is small.", "Where the asymmetry is near 1, Vzz's sign and axis say little."]}, "run_times": {"this_property": ["r²SCAN single point with electric field gradients, 2 runs (29 atoms, spin-polarised): 77 s (5×5×5 k-mesh) and 2.3 min (7×7×7 k-mesh) on 16 vCPUs (AMD EPYC).", "r²SCAN single point (29 atoms, 6×6×6 k-mesh, spin-polarised): 1.8 min on 16 vCPUs (AMD EPYC).", "Together these used 86 vCPU-minutes."]}}